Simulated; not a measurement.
{"molecule": "WO(NH2)", "what": "How amidooxotungsten ionises, takes up an electron and breaks into ions, in the gas", "formula": "H2NOW", "ligands": {"NH2": "amido"}, "about": "Each species is calculated as one molecule in vacuum, in its lowest form found. Molecules are chosen to fill series, and some have never been made.", "series": ["The ions of MO(NH2), in the gas", "The ions of W(O)X, in the gas", "The ions of WOₙ(NH2), in the gas", "The ions of WO(NH2)ₙ, in the gas", "Ions by the loss of O from MO(NH2), in the gas", "Ions by the loss of O from W(O)X, in the gas", "Ions by the loss of O from WO(NH2)ₙ, in the gas", "Ions by the loss of NH2 from MO(NH2), in the gas", "Ions by the loss of X from W(O)X, in the gas", "Ions by the loss of NH2 from WOₙ(NH2), in the gas"], "method": {"program": "PySCF 2.15.1, with density fitting. Our own code converges most of its orbitals, by direct minimisation, moves the atoms, and does some of its sums in a faster order.", "structures": "Relaxed in ωB97X-D3(BJ) and def2-TZVP (def2-SVP on C and H past 12 atoms), with core potentials beyond Kr, and with diffuse s and p functions for an anion. Differences of its forces gave the harmonic vibrations. Hirshfeld's charges and spins rest on spherical, spin-restricted Hartree–Fock atoms in their ground configurations, with fractional fillings.", "search": "A neutral's shapes, conformers and spins were searched with the learned potential OrbMol-v2, and then with DFT. Each ion was relaxed in its likely spins, first in def2-SVP, from the neutral's structure, from forms that the potential proposed and, with up to 8 atoms, from stretched and bent ones. It's the lowest form that any start reached, even if its bonds changed. Other isomers weren't searched for, and may lie lower.", "energies": "Differences of single points on those structures, with all electrons and scalar relativity (X2C), in x2c-TZVPPall with diffuse s, p and d functions (on H, x2c-TZVPall with a diffuse s). Each electronic state is the lowest found in ωB97X-D3(BJ), and the other methods start from it. Open shells are unrestricted, and so is a singlet where that was found to lower it. The main method is ωB97M-V, whose VV10 term is added after convergence, and B2GP-PLYP is a double hybrid. Each species has the spin that is lowest in ωB97M-V, unless all three other functionals put another lower. PBE0, and r²SCAN more so, tend to spread a hole or an extra electron too widely, which makes such ions too stable. An anion counts only if it holds its electron, in ωB97M-V and at its own structure, since the energy of one that doesn't depends on the basis.", "CCSD(T)": "On BHandHLYP's determinant of the same state, in x2c-QZVPPall with diffuse s to f functions (on H, x2c-TZVPPall with diffuse s and p). The empty orbitals are cut to the natural ones with fillings over about 10⁻⁴, and MP2 adds the rest. The valence is correlated, with the outer core of groups 1 to 12 and the filled d shell of groups 13 and 14. It isn't extrapolated to a complete basis.", "shared_terms": "Every method's value includes the same spin–orbit shift, from two-component X2C with Boettger's screening, in a split-valence basis, with 30% exact and 70% non-collinear Slater exchange, whose spin part is scaled where a transition metal's spin would otherwise change. In tests that scaling itself lowered a state by up to 0.14 eV (2% of an ionisation energy), and which states had it isn't recorded. The shift can also miss much of a degenerate level's lowering, which matters most in small radicals of heavy metals. Adiabatic values and thresholds are for 0 K, with the same unscaled zero-point energies. Vertical ones have none. An affinity is positive where the anion lies below the neutral.", "neutrals_whose_search_was_refined_in_PBE0-D3(BJ)_in_dft": ["WO", "NH2"]}, "checks_against_measurements": ["On 24 measured vertical ionisation energies of transition metals' compounds (d⁰ and d¹⁰ halides and oxides, metallocenes and two carbonyls), ωB97M-V is off by a mean of 0.22 eV (2.3%), which passes the limit of 5% that was set beforehand, as do its trends. It had no case like this one, so this counts as unchecked.", "On 23 measured adiabatic ionisation energies of transition metals' compounds (small oxides, carbonyls, Cp compounds and three monofluorides), ωB97M-V is off by a mean of 0.22 eV (2.9%), which passes the limit of 5% that was set beforehand, as do its trends. It had no case like this one, so this counts as unchecked.", "On 36 measured adiabatic electron affinities of transition metals' compounds (mostly oxides and carbonyls, with only two halides), ωB97M-V is off by a mean of 0.20 eV (9.8%), which passes the limit of 12% that was set beforehand, as do its trends. It had no case like this one, so this counts as unchecked.", "On 14 measured vertical detachment energies (two thirds of them of metal halides' closed-shell anions), ωB97M-V is off by a mean of 0.13 eV (2.7%), but that is too few to judge. It gave no value for 1 more. Its mean signed error is -2.0%, and its largest is 0.22 eV. Its differences between related molecules are 17% off, and 5 of the 5 that are clearly not zero have the right sign. The other methods' mean errors are PBE0-D3(BJ) 11.1% on 14, r²SCAN-D4 15.0% on 14, B2GP-PLYP-D3(BJ) 5.4% on 14, CCSD(T) 1.2% on 14.", "On 16 measured thresholds of dissociative ionisation (of halomethanes, three hydrides and three carbonyls), ωB97M-V is off by a mean of 0.25 eV (2.1%), which passes the limit of 3% that was set beforehand, as do its trends. It had no case like this one, so this counts as unchecked.", "Vertical affinities and the other thresholds have no check of their own."], "check_of_the_search": "120 of these molecules, of up to 25 atoms, were drawn at random and calculated again from other starts, with twice the search. Of 63 main-group ones, 59 kept their ionisation energies and adiabatic affinity within 0.05 eV (about 0.5% of an ionisation energy), and in 1 a value changed by over 0.2 eV or only one search found the ion. Of 57 with a transition metal, 54 kept their ionisation energies and adiabatic affinity within 0.05 eV (about 0.5% of an ionisation energy), and in none a value changed by over 0.2 eV or only one search found the ion.", "check_in_a_second_code": "Psi4 1.11 repeated ωB97M-V's single points for 56 small molecules drawn at random, from its own first guess and with no search for the electronic state. Of 99 adiabatic ionisation energies and affinities, 88 agree within 0.02 eV (about 0.2% of an ionisation energy, or 1% of an affinity), and 9 differ by over 0.1 eV. In 8 of those Psi4's total energies are the higher, as they would be if it stopped in a higher state. The median difference is 0.3 meV. ", "doubts": ["Some of these results are doubtful; see the notes after them."], "ionisation": {"vertical_ionisation_energy": {"eV": {"ωB97M-V": 8.27, "PBE0-D3(BJ)": 8.32, "r²SCAN-D4": 8.24, "B2GP-PLYP-D3(BJ)": 8.13, "CCSD(T)": 8.22}, "agreement": "They agree on its sign, and span 0.19 eV (2% of ωB97M-V's).", "of_which_eV": {"spin–orbit": -0.07}}, "adiabatic_ionisation_energy": {"eV": {"ωB97M-V": 7.7, "PBE0-D3(BJ)": 7.67, "r²SCAN-D4": 7.6, "B2GP-PLYP-D3(BJ)": 7.54, "CCSD(T)": 7.68}, "agreement": "They agree on its sign, and span 0.16 eV (2% of ωB97M-V's).", "of_which_eV": {"zero-point": 0.02, "spin–orbit": -0.03}}, "the_ion's_relaxation_from_the_neutral's_structure_in_ωB97M-V_eV": -0.64, "the_orbital_that_is_emptied_in_ωB97M-V": {"percent_on": {"W 5d": 46, "W 6s": 33, "O 2p": 11, "beyond the free atoms' filled and partly filled shells": 6}, "rms_radius_Å": 1.5, "without_that_electron_it_is_a": "triplet"}}, "attachment": {"vertical_electron_affinity": {"eV": {"ωB97M-V": 1.28, "PBE0-D3(BJ)": 1.04, "r²SCAN-D4": 0.94, "B2GP-PLYP-D3(BJ)": 1.16, "CCSD(T)": 1.22}, "agreement": "They agree on its sign, and span 0.34 eV (27% of ωB97M-V's).", "of_which_eV": {"spin–orbit": 0.04}}, "adiabatic_electron_affinity": {"eV": {"ωB97M-V": 1.34, "PBE0-D3(BJ)": 1.08, "r²SCAN-D4": 0.96, "B2GP-PLYP-D3(BJ)": 1.24, "CCSD(T)": 1.31}, "agreement": "They agree on its sign, and span 0.38 eV (28% of ωB97M-V's).", "of_which_eV": {"zero-point": 0.04, "spin–orbit": 0.02}}, "anion's_vertical_detachment_energy": {"eV": {"ωB97M-V": 1.41, "PBE0-D3(BJ)": 1.15, "r²SCAN-D4": 1.02, "B2GP-PLYP-D3(BJ)": 1.28, "CCSD(T)": 1.33}, "agreement": "They agree on its sign, and span 0.39 eV (28% of ωB97M-V's).", "of_which_eV": {"spin–orbit": 0.04}}, "the_ion's_relaxation_from_the_neutral's_structure_in_ωB97M-V_eV": -0.04, "the_extra_electron's_orbital_in_the_relaxed_anion_in_ωB97M-V": {"percent_on": {"W 6s": 64, "W 5d": 23, "beyond the free atoms' filled and partly filled shells": 7}, "rms_radius_Å": 2.1, "without_that_electron_it_is_a": "quartet"}}, "breaking": {"a_threshold_is": "The least energy that an electron has to bring, for two parts at rest in their lowest forms. An ion can appear later than that, since no barrier or rate of breaking is calculated, and attachment happens only at the molecule's resonances, which aren't calculated either. A negative threshold means that the step gives out energy. To break a bond into neutrals or an ion pair, an electron usually has to excite the molecule first, which can take several eV more than the energy given. Only the breaks that are listed were calculated, and another, such as one within a ligand or the loss of H2 or HX, may need less.", "breaks": [{"parts": [{"species": "W(NH2)", "name": "amidotungsten", "spins": {"W(NH2)": "quartet", "W(NH2)⁺": "quintet", "W(NH2)⁻": "quintet"}, "in_ωB97M-V_eV": {"adiabatic ionisation energy": 6.98, "adiabatic electron affinity": 0.52}}, {"species": "O", "name": "oxygen atom", "spins": {"O": "triplet", "O⁺": "quartet", "O⁻": "doublet"}, "in_ωB97M-V_eV": {"adiabatic ionisation energy": 13.79, "adiabatic electron affinity": 1.47}}], "thresholds": [{"bond dissociation energy at 0 K": "WO(NH2) → W(NH2) + O", "eV": {"ωB97M-V": 7.19, "PBE0-D3(BJ)": 7.43, "r²SCAN-D4": 7.87, "B2GP-PLYP-D3(BJ)": 7.54, "CCSD(T)": 7.36}, "agreement": "They agree on its sign, and span 0.68 eV (9% of ωB97M-V's).", "of_which_eV": {"zero-point": -0.09, "spin–orbit": -0.14}}, {"dissociative ionisation": "e⁻ + WO(NH2) → W(NH2)⁺ + O + 2 e⁻", "eV": {"ωB97M-V": 14.16, "PBE0-D3(BJ)": 14.04, "r²SCAN-D4": 14.35, "B2GP-PLYP-D3(BJ)": 14.37, "CCSD(T)": 14.26}, "agreement": "They agree on its sign, and span 0.33 eV (2% of ωB97M-V's).", "of_which_eV": {"zero-point": -0.07, "spin–orbit": 0.05}, "dissociation_energy_of_WO(NH2)⁺_into_these_in_ωB97M-V_eV": 6.46}, {"dissociative ionisation": "e⁻ + WO(NH2) → W(NH2) + O⁺ + 2 e⁻", "eV": {"ωB97M-V": 20.97, "PBE0-D3(BJ)": 21.26, "r²SCAN-D4": 21.56, "B2GP-PLYP-D3(BJ)": 21.19, "CCSD(T)": 20.87}, "agreement": "They agree on its sign, and span 0.69 eV (3% of ωB97M-V's).", "of_which_eV": {"zero-point": -0.09, "spin–orbit": -0.14}, "dissociation_energy_of_WO(NH2)⁺_into_these_in_ωB97M-V_eV": 13.27}, {"dissociative attachment": "e⁻ + WO(NH2) → W(NH2)⁻ + O", "eV": {"ωB97M-V": 6.66, "PBE0-D3(BJ)": 6.83, "r²SCAN-D4": 7.18, "B2GP-PLYP-D3(BJ)": 7.08, "CCSD(T)": 6.77}, "agreement": "They agree on its sign, and span 0.52 eV (8% of ωB97M-V's).", "of_which_eV": {"zero-point": -0.12, "spin–orbit": 0.03}, "dissociation_energy_of_WO(NH2)⁻_into_these_in_ωB97M-V_eV": 8.0}, {"dissociative attachment": "e⁻ + WO(NH2) → W(NH2) + O⁻", "eV": {"ωB97M-V": 5.72, "PBE0-D3(BJ)": 6.07, "r²SCAN-D4": 6.38, "B2GP-PLYP-D3(BJ)": 6.17, "CCSD(T)": 5.97}, "agreement": "They agree on its sign, and span 0.66 eV (12% of ωB97M-V's).", "of_which_eV": {"zero-point": -0.09, "spin–orbit": -0.14}, "dissociation_energy_of_WO(NH2)⁻_into_these_in_ωB97M-V_eV": 7.06}, {"ion pair": "e⁻ + WO(NH2) → W(NH2)⁺ + O⁻ + e⁻", "eV": {"ωB97M-V": 12.69, "PBE0-D3(BJ)": 12.67, "r²SCAN-D4": 12.86, "B2GP-PLYP-D3(BJ)": 12.99, "CCSD(T)": 12.87}, "agreement": "They agree on its sign, and span 0.32 eV (3% of ωB97M-V's).", "of_which_eV": {"zero-point": -0.07, "spin–orbit": 0.05}}]}, {"parts": [{"species": "WO", "name": "tungsten monoxide", "spins": {"WO": "triplet", "WO⁺": "quartet", "WO⁻": "quartet"}, "in_ωB97M-V_eV": {"adiabatic ionisation energy": 8.07, "adiabatic electron affinity": 0.99}}, {"species": "NH2", "name": "amino radical", "spins": {"NH2": "doublet", "NH2⁺": "triplet", "NH2⁻": "singlet"}, "in_ωB97M-V_eV": {"adiabatic ionisation energy": 11.11, "adiabatic electron affinity": 0.67}}], "thresholds": [{"bond dissociation energy at 0 K": "WO(NH2) → WO + NH2", "eV": {"ωB97M-V": 3.84, "PBE0-D3(BJ)": 4.09, "r²SCAN-D4": 4.25, "B2GP-PLYP-D3(BJ)": 3.87, "CCSD(T)": 3.76}, "agreement": "They agree on its sign, and span 0.49 eV (13% of ωB97M-V's).", "of_which_eV": {"zero-point": -0.15, "spin–orbit": 0.0}}, {"dissociative ionisation": "e⁻ + WO(NH2) → WO⁺ + NH2 + 2 e⁻", "eV": {"ωB97M-V": 11.91, "PBE0-D3(BJ)": 11.83, "r²SCAN-D4": 11.84, "B2GP-PLYP-D3(BJ)": 11.75, "CCSD(T)": 11.73}, "agreement": "They agree on its sign, and span 0.18 eV (2% of ωB97M-V's).", "of_which_eV": {"zero-point": -0.15, "spin–orbit": 0.04}, "dissociation_energy_of_WO(NH2)⁺_into_these_in_ωB97M-V_eV": 4.21}, {"dissociative ionisation": "e⁻ + WO(NH2) → WO + NH2⁺ + 2 e⁻", "eV": {"ωB97M-V": 14.95, "PBE0-D3(BJ)": 15.18, "r²SCAN-D4": 15.33, "B2GP-PLYP-D3(BJ)": 14.95, "CCSD(T)": 14.89}, "agreement": "They agree on its sign, and span 0.44 eV (3% of ωB97M-V's).", "of_which_eV": {"zero-point": -0.22, "spin–orbit": 0.0}, "dissociation_energy_of_WO(NH2)⁺_into_these_in_ωB97M-V_eV": 7.25}, {"dissociative attachment": "e⁻ + WO(NH2) → WO⁻ + NH2", "eV": {"ωB97M-V": 2.86, "PBE0-D3(BJ)": 3.03, "r²SCAN-D4": 3.09, "B2GP-PLYP-D3(BJ)": 3.03, "CCSD(T)": 2.83}, "agreement": "They agree on its sign, and span 0.26 eV (9% of ωB97M-V's).", "of_which_eV": {"zero-point": -0.17, "spin–orbit": -0.1}, "dissociation_energy_of_WO(NH2)⁻_into_these_in_ωB97M-V_eV": 4.2}, {"dissociative attachment": "e⁻ + WO(NH2) → WO + NH2⁻", "eV": {"ωB97M-V": 3.17, "PBE0-D3(BJ)": 3.55, "r²SCAN-D4": 3.72, "B2GP-PLYP-D3(BJ)": 3.23, "CCSD(T)": 3.04}, "agreement": "They agree on its sign, and span 0.68 eV (21% of ωB97M-V's).", "of_which_eV": {"zero-point": -0.16, "spin–orbit": 0.0}, "dissociation_energy_of_WO(NH2)⁻_into_these_in_ωB97M-V_eV": 4.51}, {"ion pair": "e⁻ + WO(NH2) → WO⁺ + NH2⁻ + e⁻", "eV": {"ωB97M-V": 11.24, "PBE0-D3(BJ)": 11.29, "r²SCAN-D4": 11.31, "B2GP-PLYP-D3(BJ)": 11.11, "CCSD(T)": 11.0}, "agreement": "They agree on its sign, and span 0.31 eV (3% of ωB97M-V's).", "of_which_eV": {"zero-point": -0.16, "spin–orbit": 0.04}}]}], "notes": ["In ωB97M-V the lowest dissociative ionisation here is e⁻ + WO(NH2) → WO⁺ + NH2 + 2 e⁻, at 11.91 eV. It's the lowest in the other methods too.", "In ωB97M-V the lowest dissociative attachment here is e⁻ + WO(NH2) → WO⁻ + NH2, at 2.86 eV. It's the lowest in the other methods too."]}, "structures": [{"species": "WO(NH2)", "spin": "quartet", "⟨S²⟩_in_ωB97M-V": 3.76, "spins_relaxed": ["doublet", "quartet"], "electronic_energies_of_other_low_spins_over_this_one_eV": {"doublet": {"ωB97M-V": 0.26, "PBE0-D3(BJ)": 0.37, "r²SCAN-D4": 0.22, "B2GP-PLYP-D3(BJ)": 0.28, "note": "This is a mixture of spins (⟨S²⟩ is 1.29 in ωB97M-V), so the pure doublet's gap may differ much."}}, "starts_relaxed": {"by the learned potential": 34, "by DFT": 10}, "in_ωB97X-D3(BJ)": {"parts": [{"part": "W", "count": 1, "Hirshfeld_charge_e": 0.47, "Hirshfeld_spin": 2.92}, {"part": "O", "count": 1, "distances_Å": {"W–O": 1.696}, "Hirshfeld_charge_e": -0.37, "Hirshfeld_spin": 0.02}, {"part": "NH2", "count": 1, "distances_Å": {"W–N": 1.969}, "Hirshfeld_charge_e": -0.1, "Hirshfeld_spin": 0.07}], "angles_degrees": {"N–W–O": [134]}, "zero_point_energy_eV": 0.746, "harmonic_wavenumbers_cm⁻¹": "185 289 535 542 683 1034 1564 3542 3660", "atoms_Å": "W 0.000 0.000 0.000; O 0.846 -1.336 -0.614; N -1.745 0.221 0.884; H -2.438 -0.475 1.118; H -2.071 1.136 1.180"}}, {"species": "WO(NH2)⁺", "spin": "triplet", "⟨S²⟩_in_ωB97M-V": 2.01, "spins_relaxed": ["singlet", "triplet", "quintet"], "electronic_energies_of_other_low_spins_over_this_one_eV": {"singlet": {"ωB97M-V": 0.14, "PBE0-D3(BJ)": 0.23, "r²SCAN-D4": 0.17, "B2GP-PLYP-D3(BJ)": 0.15, "note": "This is a mixture of spins (⟨S²⟩ is 0.71 in ωB97M-V), so the pure singlet's gap may differ much."}}, "starts_relaxed": {"by the learned potential": 48, "by DFT": 14}, "in_ωB97X-D3(BJ)": {"parts": [{"part": "W", "count": 1, "Hirshfeld_charge_e": 1.07, "Hirshfeld_spin": 1.95}, {"part": "O", "count": 1, "distances_Å": {"W–O": 1.654}, "Hirshfeld_charge_e": -0.19, "Hirshfeld_spin": -0.02}, {"part": "NH2", "count": 1, "distances_Å": {"W–N": 1.889}, "Hirshfeld_charge_e": 0.12, "Hirshfeld_spin": 0.07}], "angles_degrees": {"N–W–O": [110]}, "zero_point_energy_eV": 0.769, "harmonic_wavenumbers_cm⁻¹": "244 275 665 682 775 1123 1562 3496 3590", "atoms_Å": "W 0.000 0.000 0.000; O 0.413 -1.245 -1.007; N -1.744 -0.255 0.678; H -2.137 -1.174 0.866; H -2.486 0.443 0.636"}}, {"species": "WO(NH2)⁻", "spin": "triplet", "⟨S²⟩_in_ωB97M-V": 2.04, "spins_relaxed": ["singlet", "triplet", "quintet"], "electronic_energies_of_other_low_spins_over_this_one_eV": {"singlet": {"ωB97M-V": 0.35, "PBE0-D3(BJ)": 0.26, "r²SCAN-D4": -0.02, "B2GP-PLYP-D3(BJ)": 0.25, "note": "This is a mixture of spins (⟨S²⟩ is 1.00 in ωB97M-V), so the pure singlet's gap may differ much. It's probably about twice as large."}}, "starts_relaxed": {"by the learned potential": 48, "by DFT": 14}, "in_ωB97X-D3(BJ)": {"parts": [{"part": "W", "count": 1, "Hirshfeld_charge_e": -0.23, "Hirshfeld_spin": 2.02}, {"part": "O", "count": 1, "distances_Å": {"W–O": 1.727}, "Hirshfeld_charge_e": -0.49, "Hirshfeld_spin": -0.03}, {"part": "NH2", "count": 1, "distances_Å": {"W–N": 2.007}, "Hirshfeld_charge_e": -0.28, "Hirshfeld_spin": 0.01}], "angles_degrees": {"N–W–O": [143]}, "zero_point_energy_eV": 0.704, "harmonic_wavenumbers_cm⁻¹": "145 163 354 419 620 969 1532 3488 3670", "atoms_Å": "W 0.000 0.000 0.000; O 0.919 -1.299 -0.671; N -1.732 0.415 0.925; H -2.526 -0.128 1.224; H -1.871 1.395 1.166"}}], "notes_on_the_results": {"doubts": ["The singlet of WO(NH2)⁺ lies too close to its triplet to be sure of its spin.", "The methods disagree on the spin of WO(NH2)⁻: the singlet is lower in r²SCAN-D4, by up to 0.02 eV. The relaxed WO(NH2)⁻ is taken as the triplet in every method.", "The methods disagree on the spin of W(NH2): the sextet is lower in PBE0-D3(BJ) and r²SCAN-D4, by up to 0.19 eV. The relaxed W(NH2) is taken as the quartet in every method.", "The methods disagree on the spin of WO: the singlet is lower in r²SCAN-D4, by up to 0.03 eV. The relaxed WO is taken as the triplet in every method."]}, "run_times": ["search over shapes, conformers and spins, with the learned potential OrbMol-v2, 2 runs (4 to 5 atoms): 15 s each on 4 vCPUs (AMD EPYC).", "ωB97X-D3(BJ) relaxations of a neutral species, with its vibrations, and its single points in four functionals and with spin–orbit coupling, and its ions at that structure, its Hartree–Fock orbitals and its dipole in small fields, in PySCF, 5 runs (1 to 5 atoms): 36 to 716 s each on 4 vCPUs (AMD EPYC).", "CCSD(T) in a quadruple-zeta basis, in PySCF, 9 runs (4 to 5 atoms): 122 to 483 s each on 8 vCPUs (AMD EPYC).", "search over the ions' shapes, conformers and spins, with the learned potential OrbMol-v2, 3 runs (3 to 5 atoms): 16 to 30 s each on 4 vCPUs (AMD EPYC).", "ωB97X-D3(BJ) relaxations of a cation, with its vibrations, and its single points in four functionals and with spin–orbit coupling, in PySCF, 5 runs (1 to 5 atoms): 7 to 671 s each on 4 vCPUs (AMD EPYC).", "ωB97X-D3(BJ) relaxations of an anion, with its vibrations, and its single points in four functionals and with spin–orbit coupling, in PySCF, 5 runs (1 to 5 atoms): 10 to 542 s each on 4 vCPUs (AMD EPYC, Intel Xeon).", "CCSD(T) in a quadruple-zeta basis, in PySCF, 9 runs (1 to 3 atoms): 5 to 152 s each on 4 vCPUs (AMD EPYC)."]}